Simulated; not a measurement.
{"formula": "BaCuBr5", "space_group": "C2/c", "property": "relaxed structure and formation energy", "method": {"name": "r²SCAN+rVV10", "program": "dft"}, "notes": ["The hull is built from a list of measured and predicted phases of these elements, in the same method. Most of those were relaxed by a learned potential and then loosely by DFT, which in a few left the potential's cell as it was.", "In our tests the cohesive energies of 22 transition metals missed by 0.4 eV per atom on average, and a compound carries its elements' errors in proportion.", "A label such as Br1 counts that element's sites, in the structure's order.", "The formation energy is relative to bcc Ba, fcc Cu and solid Br₂.", "Our list of phases has no other structure of this formula, so none was compared."], "caution": "Some of these results are doubtful; see the notes after them.", "structure": {"cell": {"a": 11.161, "b": 6.593, "c": 11.909, "beta": 114.09}, "sites": [["Ba", "4e", 0, 0.176, 0.25], ["Cu", "4c", 0.25, 0.25, 0], ["Br", "4e", 0, 0.683, 0.25], ["Br", "8f", 0.1699, 0.0469, 0.5511], ["Br", "8f", 0.1679, 0.4427, 0.1183]], "relaxed_in": "r²SCAN+rVV10", "before_relaxation": {"source": "a calculated one from the Alexandria database", "space_group": "C2/c", "cell": {"a": 11.708, "b": 6.728, "c": 11.928, "beta": 109.67}, "sites": [["Ba", "4e", 0, 0.1497, 0.25], ["Cu", "4c", 0.25, 0.25, 0], ["Br", "4e", 0, 0.6593, 0.25], ["Br", "8f", 0.1618, 0.0411, 0.5423], ["Br", "8f", 0.1676, 0.4354, 0.1242]]}}, "values": {"formation_energy_eV_per_atom": -1.208, "energy_above_hull_meV_per_atom": 68, "cohesive_energy_eV_per_atom": 3.17, "band_gap_eV": 0.21, "gap_is_direct": false, "least_direct_gap_eV": 0.59, "density_g_per_cm3": 4.98, "volume_Å3_per_atom": 28.57, "magnetic_order": "none", "dimensions_of_bonding": 3, "is_polar": false, "nearest_neighbours_Å": {"Cu–Br": 2.33, "Ba–Br": 3.25}, "neighbours": {"Ba": "12 Br at 3.25 to 3.92 Å", "Cu": "6 Br (2 at 2.33, 2 at 2.34 and 2 at 3.17 Å) [CuBr₄ square]", "Br1": "2 Cu at 3.17 Å and 2 Ba at 3.25 and 3.34 Å", "Br2": "1 Cu at 2.33 Å and 3 Ba (1 at 3.41, 1 at 3.88 and 1 at 3.92 Å)", "Br3": "1 Cu at 2.34 Å and 2 Ba at 3.39 and 3.72 Å"}, "lowest_mixture_of_other_formulas": [{"formula": "BaBr2", "space_group": "Pnma", "share_of_atoms": 0.429, "formation_energy_eV_per_atom": -2.556, "structure_is_from": "the Materials Project"}, {"formula": "CuBr2", "space_group": "C2/m", "share_of_atoms": 0.429, "formation_energy_eV_per_atom": -0.422, "structure_is_from": "the Materials Project"}, {"formula": "Br2", "share_of_atoms": 0.143}], "energy_above_that_mixture_meV_per_atom": 68}, "notes_on_the_results": {"notes": ["DFT reaches this structure both by itself and after a learned potential has taken the relaxation's first steps. No distortion of lower symmetry was looked for, except any that an order of spins or orbitals brings, so the crystal may be unstable against one.", "With a gap as narrow as this crystal's, r²SCAN+rVV10 can put the wrong valley lowest, as it does in Ge.", "Through its 12 Br, Ba shares faces with 2 Cu, edges with 8 Ba and 4 Cu, and corners with 2 Ba. Through its 6 Br, Cu shares faces with 2 Ba, edges with 4 Ba, and corners with 2 Cu (Cu–Br–Cu 164°).", "No moments survive from a start with parallel spins.", "The band gap is indirect, from Γ to the zone-boundary point k = (0.5, 0.5, −0.5). The least direct gap lies at a point near k = (0, 0.51, 0). Here k is in the reciprocal axes of the conventional cell.", "In r²SCAN+rVV10, a gap as narrow as this crystal's is often half the real one, or less."], "on_the_method": {"known_error": "On compounds with a large volume per atom in our tests, it missed measured formation enthalpies by 0.06 eV per atom and volumes by 1.7% on average. Its competing phases and elements may have used any of our builds. Put on one zero, their energies agreed within 0.13 meV per atom in nine of ten, but about one magnetic run in fifty ended in another state."}}, "run_times": {"relaxation_and_ground_state": ["The learned potential PET-MAD, first guess at the structure, which DFT may not use (14 atoms): 16 s on 4 vCPUs (AMD EPYC).", "r²SCAN+rVV10 single point, 3 runs (14 atoms): from 15 s (32 k-points, light settings) to 45 s (24 k-points, spin-polarised) on 4 vCPUs (Intel Xeon), summing to 1.7 min.", "r²SCAN+rVV10 single point, 4 runs (14 atoms): from 8 s (32 k-points, spin-polarised, light settings) to 11 s (120 k-points) on 16 vCPUs (Intel Xeon), summing to 40 s.", "r²SCAN+rVV10 relaxation, 3 runs (14 atoms): from 7 s (24 k-points, 2 steps) to 19 s (64 k-points, 6 steps) on 16 vCPUs (Intel Xeon), summing to 37 s.", "r²SCAN+rVV10 single point with band energies, 2 runs (14 atoms, 64 k-points): 8 s (bands at 21 k-points) and 22 s (bands at 102 k-points) on 16 vCPUs (Intel Xeon).", "Together these used 36 vCPU-minutes."]}}